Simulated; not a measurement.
{"formula": "K5H3Cl2", "space_group": "C2/m", "property": "relaxed structure and formation energy", "method": {"name": "r²SCAN+rVV10", "program": "dft"}, "notes": ["A learned potential took the relaxation's first steps, and DFT finished it. No distortion of lower symmetry was looked for, except any that an order of spins or orbitals brings, so the crystal may be unstable against one.", "The hull is built from a list of measured and predicted phases of these elements, in the same method. Most of those were relaxed by a learned potential and then loosely by DFT, which in a few left the potential's cell as it was.", "The formation energy leaves out zero-point energy, which matters with so much hydrogen.", "A label such as K1 counts that element's sites, in the structure's order.", "The formation energy is relative to bcc K, H₂ molecules and Cl₂ molecules.", "Our list of phases has no other structure of this formula, so none was compared.", "The gap in r²SCAN+rVV10 is typically 20 to 30% too narrow, by our tests."], "values": {"formation_energy_eV_per_atom": -1.08, "energy_above_hull_meV_per_atom": 21, "cohesive_energy_eV_per_atom": 2.5, "band_gap_eV": 3.86, "gap_is_direct": false, "least_direct_gap_eV": 4.16, "density_g_per_cm3": 1.75, "volume_Å3_per_atom": 25.55, "magnetic_order": "none", "dimensions_of_bonding": 3, "is_polar": false, "nearest_neighbours_Å": {"K–H": 2.62, "K–Cl": 3.15}, "neighbours": {"K1": "2 H at 2.62 Å (180° apart) and 4 Cl at 3.21 Å [KH₂Cl₄ octahedron, angles 80 to 100°]", "K2": "3 H (1 at 2.71 and 2 at 2.86 Å) and 3 Cl (1 at 3.15 and 2 at 3.18 Å) [KH₃Cl₃ octahedron, uneven bonds, angles 81 to 94°]", "K3": "4 H (2 at 2.65, 1 at 2.79 and 1 at 2.84 Å) and 2 Cl at 3.22 Å (Cl–K–Cl 80°) [KH₄Cl₂ octahedron, angles 80 to 102°]", "H1": "6 K (2 at 2.84 and 4 at 2.86 Å)", "H2": "5 K at 2.62 to 2.79 Å", "Cl": "7 K at 3.15 to 3.22 Å"}, "shortest_distances_of_other_pairs_Å": {"K–K": 3.65}, "lowest_mixture_of_other_formulas": [{"formula": "KH", "space_group": "Fm-3m", "share_of_atoms": 0.6, "formation_energy_eV_per_atom": -0.309, "structure_is_from": "the Materials Project"}, {"formula": "KCl", "space_group": "Fm-3m", "share_of_atoms": 0.4, "formation_energy_eV_per_atom": -2.288, "structure_is_from": "the Materials Project"}], "energy_above_that_mixture_meV_per_atom": 21}, "structure": {"cell": {"a": 14.503, "b": 4.13, "c": 10.442, "beta": 125.22}, "sites": [["K", "2a", 0, 0, 0], ["K", "4i", 0.0875, 0, 0.4093], ["K", "4i", 0.3038, 0, 0.1864], ["H", "2d", 0, 0.5, 0.5], ["H", "4i", 0.1137, 0, 0.876], ["Cl", "4i", 0.3263, 0, 0.7323]], "relaxed_in": "r²SCAN+rVV10", "before_relaxation": {"source": "a calculated one from the Alexandria database", "space_group": "C2/m", "cell": {"a": 14.667, "b": 4.215, "c": 10.582, "beta": 125.09}, "sites": [["K", "2a", 0, 0, 0], ["K", "4i", 0.0875, 0, 0.4098], ["K", "4i", 0.3066, 0, 0.1856], ["H", "2d", 0, 0.5, 0.5], ["H", "4i", 0.1131, 0, 0.8757], ["Cl", "4i", 0.326, 0, 0.7332]]}}, "notes_on_the_results": {"notes": ["The relaxed crystal is itself among the listed phases, one from Alexandria.", "No moments survive from a start with parallel spins.", "The band gap is indirect, from a point near k = (0, 0.4, 0) to the zone-boundary point k = (1, 0, −0.5). The least direct gap lies at a point near k = (0.86, 0, −0.52). Here k is in the reciprocal axes of the conventional cell."], "on_the_method": {"known_error": "On compounds with a large volume per atom in our tests, it missed measured formation enthalpies by 0.06 eV per atom and volumes by 1.7% on average. Its competing phases and elements may have used any of our builds. Put on one zero, their energies agreed within 0.13 meV per atom in nine of ten, but about one magnetic run in fifty ended in another state."}}, "run_times": {"relaxation_and_ground_state": ["The learned potential PET-MAD, first guess at the structure, which DFT may not use (10 atoms): 20 s on 4 vCPUs (Intel Xeon).", "r²SCAN+rVV10 single point (10 atoms, 40 k-points, spin-polarised): 14 s on 4 vCPUs (Intel Xeon).", "r²SCAN+rVV10 relaxation, 2 runs (10 atoms): 11 s (180 k-points, 2 steps) and 15 s (40 k-points, 6 steps) on 16 vCPUs (Intel Xeon).", "r²SCAN+rVV10 single point with band energies (10 atoms, 40 k-points, bands at 87 k-points): 7 s on 16 vCPUs (Intel Xeon).", "r²SCAN+rVV10 single point with band energies, 2 runs (10 atoms, 40 k-points): 11 s (bands at 22 k-points) and 13 s (bands at 40 k-points) on 4 vCPUs (Intel Xeon).", "Together these used 13 vCPU-minutes."]}}